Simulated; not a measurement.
{"formula": "TlFe2Cl6", "space_group": "C2", "property": "relaxed structure and formation energy", "method": {"name": "r²SCAN+U+rVV10 (U = 2.5 eV on Fe)", "program": "our DFT code", "known_error": "On oxides and halides with a U in our tests, it missed measured formation enthalpies by 0.03 eV per atom and volumes by 2% on average. Its competing phases and elements may have used any of our builds. Put on one zero, their energies agreed within 0.13 meV per atom in nine of ten, but about one magnetic run in fifty ended in another state."}, "notes": ["A learned potential took the relaxation's first steps, and DFT finished it. No distortion of lower symmetry was looked for, except any that an order of spins or orbitals brings, so the crystal may be unstable against one.", "The values with spin–orbit coupling rest on a further run, with no atom moved and the spins started along c. All the others leave it out. In our tests on six compounds, our DFT code and VASP differed by 0.01 eV per atom on average in the coupling's effect on the formation energy.", "The hull is built from a list of measured and predicted phases of these elements, in the same method. Most of those were relaxed by a learned potential and then loosely by DFT, which in a few left the potential's cell as it was.", "The energies of the metals with a U, and of O₂, F₂ and Cl₂, each have a shift that is fitted to measured formation enthalpies.", "A label such as Tl1 counts that element's sites, in the structure's order.", "The formation energy is relative to hcp Tl, Fe's fitted energy and Cl₂'s fitted energy.", "Its gap is called direct or indirect in the zone of the magnetic cell, which is twice as large as the crystal's primitive cell and folds its bands.", "In our tests on five chlorides and bromides, the gap in r²SCAN with a U was up to 1.5 eV too narrow.", "r²SCAN+U+rVV10 can choose the wrong magnetic order, or give one to a crystal that really has none.", "With a U, an order of the d orbitals can distort a crystal far more than it really does."], "caution": "Some of these results are doubtful; see the notes after them.", "structure": {"cell": {"a": 12.792, "b": 13.916, "c": 6.065, "beta": 97.38}, "sites": [["Tl", "2a", 0, 0, 0], ["Tl", "2b", 0, 0.2415, 0.5], ["Fe", "4c", 0.1905, 0.6966, 0.9885], ["Fe", "4c", 0.1939, 0.5296, 0.4711], ["Cl", "4c", 0.1007, 0.412, 0.2966], ["Cl", "4c", 0.1194, 0.8225, 0.8192], ["Cl", "4c", 0.1292, 0.0332, 0.482], ["Cl", "4c", 0.1327, 0.5588, 0.8258], ["Cl", "4c", 0.1363, 0.201, 0.9883], ["Cl", "4c", 0.1411, 0.6883, 0.3294]], "relaxed_in": "r²SCAN+U+rVV10 (U = 2.5 eV on Fe)", "before_relaxation": {"source": "a calculated one from the Open Quantum Materials Database", "space_group": "C2/c", "cell": {"a": 13.396, "b": 13.603, "c": 6.338, "beta": 98.21}, "sites": [["Tl", "4e", 0, 0.1301, 0.25], ["Fe", "8f", 0.2037, 0.4241, 0.2546], ["Cl", "8f", 0.1269, 0.2992, 0.0877], ["Cl", "8f", 0.1292, 0.0797, 0.7038], ["Cl", "8f", 0.1496, 0.4311, 0.5882]]}}, "values": {"formation_energy_eV_per_atom": -1.054, "energy_above_hull_meV_per_atom": 98, "band_gap_eV": 1.29, "gap_is_direct": false, "least_direct_gap_eV": 1.36, "density_g_per_cm3": 3.28, "volume_Å3_per_atom": 29.74, "magnetic_order": "antiferromagnetic", "kind_of_order_is_decided_in_this_method": true, "net_moment_μB_per_formula_unit": 0.0, "formation_energy_with_spin_orbit_eV_per_atom": -1.032, "band_gap_with_spin_orbit_eV": 1.29, "dimensions_of_bonding": 3, "is_polar": true, "nearest_neighbours_Å": {"Fe–Cl": 2.17, "Tl–Cl": 3.04}, "neighbours": {"Tl1": "8 Cl (6 at 3.17 to 3.30 and 2 at 3.76 Å)", "Tl2": "6 Cl (2 at 3.04, 2 at 3.29 and 2 at 3.35 Å) [2 more Cl at 3.79 Å]", "Fe1": "4 Cl (1 at 2.17, 1 at 2.20 and 2 at 2.24 Å) [FeCl₄ tetrahedron, angles 104 to 113°]", "Fe2": "4 Cl at 2.21 to 2.43 Å [FeCl₄ tetrahedron, angles 93 to 123°]", "Cl1 and Cl2": "1 Fe at 2.17 to 2.21 Å and 1 Tl at 3.04 to 3.17 Å (Fe–Cl–Tl 128 to 131°)", "Cl3": "1 Fe at 2.24 Å and 3 Tl (1 at 3.20, 1 at 3.35 and 1 at 3.76 Å)", "Cl4 and Cl6": "2 Fe at 2.24 to 2.43 Å (106 to 114° apart)", "Cl5": "1 Fe at 2.20 Å and 2 Tl at 3.29 and 3.30 Å"}, "shortest_distances_of_other_pairs_Å": {"Fe–Fe": 3.73}, "lowest_mixture_of_other_formulas": [{"formula": "TlFeCl3", "space_group": "Pnma", "share_of_atoms": 0.556, "formation_energy_eV_per_atom": -1.23, "structure_is_by_analogy": true}, {"formula": "FeCl3", "space_group": "R-3", "share_of_atoms": 0.444, "formation_energy_eV_per_atom": -1.054, "structure_is_from": "the Materials Project"}], "energy_above_that_mixture_meV_per_atom": 98}, "notes_on_the_results": {"notes": ["The crystal's relaxation began in space group C2/c with 18 atoms in the primitive cell, and didn't keep that symmetry.", "Through its 8 Cl, Tl1 shares faces with 2 Tl, edges with 2 Tl, and corners with 8 Fe. Through its 6 Cl, Tl2 shares faces with 2 Tl, and corners with 6 Fe. Through its 4 Cl, Fe1 shares corners with 3 Tl and 2 Fe (Fe–Cl–Fe 106 to 114°). Through its 4 Cl, Fe2 shares corners with 4 Tl and 2 Fe (Fe–Cl–Fe 106 to 114°).", "No other structure of this formula was found to lie lower.", "Occupations of the d shells' natural orbitals, out of 1 for each spin, with U = 2.5 eV on Fe: Fe2, majority 1.00 × 2, 0.99 × 3 and minority 0.99, 0.12, 0.11, 0.06, 0.05; Fe1, majority 1.00 × 4, 0.99 and minority 0.25, 0.24 × 2, 0.13 × 2.", "The electrons with a U may settle in several states, and this is the lowest that a search found in this cell. The orbitals with a U have less symmetry than the starting structure, and the atoms were free to follow."]}, "run_times": {"relaxation_and_ground_state": ["The learned potential PET-OMat, first guess at the structure, which DFT may not use (18 atoms): 8 s on 4 vCPUs (Intel Xeon).", "Our DFT code, r²SCAN+U+rVV10 single point (18 atoms, 24 k-points, spin-polarised): 23 s on 16 vCPUs (AMD EPYC).", "Our DFT code, r²SCAN+U+rVV10 search for the lowest filling of the orbitals, 2 runs (18 atoms, 9 k-points, spin-polarised, light settings): 6.8 to 21 min each on 4 vCPUs (Intel Xeon).", "Our DFT code, r²SCAN+U+rVV10 search for the lowest filling of the orbitals (36 atoms, 4 k-points, spin-polarised, light settings): 69 s on 16 vCPUs (Intel Xeon).", "Our DFT code, r²SCAN+U+rVV10 single point, 25 runs (spin-polarised): from 8 s (36 atoms, 6 k-points, light settings) to 73 s (36 atoms, 12 k-points, light settings) on 16 vCPUs, summing to 13 min.", "Our DFT code, r²SCAN+U+rVV10 single point (18 atoms, 24 k-points, light settings): 31 s on 4 vCPUs (Intel Xeon).", "Our DFT code, r²SCAN+U+rVV10 relaxation, 8 runs (spin-polarised): from 17 s (18 atoms, 24 k-points, 2 steps) to 66 s (18 atoms, 24 k-points, 8 steps) on 16 vCPUs, summing to 6.4 min.", "Our DFT code, r²SCAN+U+rVV10 single point with band energies, 3 runs (36 atoms, spin-polarised): from 43 s (8 k-points, bands at 8 k-points) to 3.3 min (40 k-points, bands at 37 k-points) on 16 vCPUs, summing to 5.4 min.", "Our DFT code, r²SCAN+U+rVV10+SOC single point with band energies (36 atoms, 8 k-points, bands at 8 k-points): 87 s on 16 vCPUs (Intel Xeon).", "Together these used 9.3 vCPU-hours."]}}